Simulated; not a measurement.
{"formula": "La2PdAg3", "space_group": "Pmm2", "property": "plasma frequency and Fermi velocity", "method": {"name": "r²SCAN", "program": "The DFT code and BoltzTraP2 26.3.1", "known_error": "In our tests on 28 metals, its plasma frequencies missed the measured ones by 13% in the median and were mostly too high, most of all in the magnets Fe and FeSn, at 1.7 and 2.6 times the measured."}, "notes": ["BoltzTraP2 interpolated the bands from 245 irreducible k-points. The sums over the Fermi surface are at 300 K, without spin–orbit coupling. The plasma frequency is Drude's, unscreened. All electrons are taken to have one mean free path λ, which isn't calculated. Correlations that make electrons heavier are left out."], "values": {"plasma_frequency_eV": 4.08, "rms_fermi_velocity_1e5_m_per_s": 4.48, "resistivity_times_mean_free_path_1e-16_ohm_m2": 14.3, "lowest_plasma_frequency_eV": 3.4, "highest_plasma_frequency_eV": 4.43, "resistivity_times_mean_free_path_along_best_axis_1e-16_ohm_m2": 12.4, "resistivity_times_mean_free_path_along_worst_axis_1e-16_ohm_m2": 19.0}, "structure": {"cell": {"a": 3.747, "b": 4.797, "c": 8.087}, "sites": [["La", "1a", 0, 0, 0], ["La", "1b", 0, 0.5, 0.4625], ["Pd", "1c", 0.5, 0, 0.3069], ["Ag", "1c", 0.5, 0, 0.6452], ["Ag", "1d", 0.5, 0.5, 0.1429], ["Ag", "1d", 0.5, 0.5, 0.8061]], "relaxed_in": "r²SCAN", "starting_structure": "a calculated one from the Alexandria database"}, "ground_state": {"method": "r²SCAN", "program": "dft", "energy_above_hull_meV_per_atom": 39, "magnetic_order": "none"}, "notes_on_the_results": {"notes": ["The plasma frequency is 4.43 eV along b, 4.34 along c and 3.40 along a, with a root mean square of 4.08. On their own k-mesh, these sums have 0.77 states per eV and atom at the Fermi level.", "The resistivity times λ is 12.4 × 10⁻¹⁶ Ω m² along b, 13.1 along c and 19.0 along a, with a harmonic mean of 14.3."]}, "run_times": {"this_property": ["r²SCAN single point with band energies (6 atoms, 320 k-points, bands at 100 k-points): 31 s on 4 vCPUs (AMD EPYC).", "r²SCAN single point with band energies, 2 runs (6 atoms, 320 k-points): 9 s (bands at 245 k-points) and 14 s (bands at 320 k-points) on 16 vCPUs (AMD EPYC).", "BoltzTraP2, band interpolation and Boltzmann transport, 2 runs (6 atoms, 5 bands): 5 s (100 irreducible k-points) and 5 s (245 irreducible k-points) on 4 vCPUs (Intel Xeon).", "Together these used 8.9 vCPU-minutes."]}}